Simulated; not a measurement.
{"formula": "Ta2O5", "space_group": "C2/m", "property": "electric field gradients and quadrupole couplings", "method": {"name": "r²SCAN", "program": "dft", "known_error": "In our tests on 74 crystals, 83 quadrupole couplings of various elements lay typically 10% from the measured ones, and within 25% four times in five, though small ones can be far off."}, "notes": ["The gradients are for atoms at rest. Vzz is the tensor's principal value of largest size. A coupling is the size of eQVzz/h, for the isotope's tabulated quadrupole moment Q (Stone, IAEA, INDC(NDS)-0833, 2021). A site's number counts its element's sites in the structure's order.", "Spin–orbit coupling is left out, which can move the gradients at and beside Ta. In our tests it moved some heavy elements' by next to nothing, and Bi's in Bi₂Se₃ by over half.", "The remaining notes are on the crystal's structure and ground state.", "The gap in r²SCAN is typically 20 to 30% too narrow, by our tests."], "caution": "The crystal's structure or ground state is in some doubt; see the notes after the results.", "structure": {"cell": {"a": 12.996, "b": 3.836, "c": 3.879, "beta": 90.36}, "sites": [["Ta", "4i", 0.1459, 0, 0.0296], ["O", "2a", 0, 0, 0], ["O", "4i", 0.1491, 0, 0.5081], ["O", "4i", 0.3148, 0, 0.9983]], "relaxed_in": "r²SCAN", "starting_structure": "a calculated one from the Open Quantum Materials Database"}, "values": {"sites": {"Ta": {"Vzz_1e21_V_per_m2": -38.3, "asymmetry": 0.11, "isotope": "181Ta", "quadrupole_coupling_size_MHz": 2937, "highest_NQR_line_MHz": 628}, "O1": {"Vzz_1e21_V_per_m2": -4.94, "asymmetry": 0.02, "Vzz_axis": "along c", "isotope": "17O", "quadrupole_coupling_size_MHz": 3.06, "highest_NQR_line_MHz": 0.918}, "O2": {"Vzz_1e21_V_per_m2": 0.32, "asymmetry": 0.76, "Vzz_axis": "towards a neighbouring Ta", "isotope": "17O", "quadrupole_coupling_size_MHz": 0.197, "highest_NQR_line_MHz": 0.054}, "O3": {"Vzz_1e21_V_per_m2": -5.57, "asymmetry": 0.47, "Vzz_axis": "along c", "isotope": "17O", "quadrupole_coupling_size_MHz": 3.45, "highest_NQR_line_MHz": 0.993}}}, "ground_state": {"method": "r²SCAN", "program": "dft", "energy_above_hull_meV_per_atom": 14, "magnetic_order": "none"}, "notes_on_the_results": {"notes": ["By Löwdin's projections, O1's p orbital along the axis of Vzz holds 1.71 electrons, and the two across it 1.60 each on average; O2's p orbital along the axis of Vzz holds 1.63 electrons, and the two across it 1.65 each on average; O3's p orbital along the axis of Vzz holds 1.74 electrons, and the two across it 1.63 each on average. These counts move charge from anions to cations, so they compare only between sites with like neighbours, and to about 0.03 electron. In our tests an imbalance of under 0.2 electron followed the gradient poorly.", "The remaining notes are on the crystal's structure and ground state.", "The crystal lies 14 meV per atom above another structure of this formula, one built by analogy with a form of Nb₂O₅, in space group C2/c."]}, "run_times": {"this_property": ["r²SCAN single point with electric field gradients (7 atoms, 400 k-points): 6 s on 4 vCPUs (AMD EPYC).", "r²SCAN single point (7 atoms, 400 k-points): 8 s on 4 vCPUs (AMD EPYC).", "Together these used 56 vCPU-seconds."]}}